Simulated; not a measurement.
{"formula": "Ag(NO3)2", "space_group": "P2_1/c", "property": "magnetic ordering temperature, exchange couplings and magnons", "method": {"name": "r²SCAN+rVV10 fit to collinear orders' energies, with a classical Monte Carlo", "program": "The DFT code and UppASD 6.0.2", "known_error": "Our tests had too few crystals with such spins to give its error."}, "notes": ["These values belong to the calculated collinear order, which may well not be the real one, and another order would have others.", "The couplings are from the energies of collinear orders, with the relaxed crystal held. 18 runs were made, in cells of up to 36 atoms. The k-meshes have 45 to 90 points.", "The Curie–Weiss temperature is much rougher than an ordering temperature, and can have the wrong sign where couplings compete.", "With the same couplings, quantum spins S would have mean-field and Curie–Weiss temperatures (S + 1)/S times as large as these classical ones.", "The remaining notes are on the crystal's structure and ground state.", "Without a U, the gap in r²SCAN+rVV10 of a compound with moments on an open d shell can be several times too narrow.", "r²SCAN+rVV10 can choose the wrong magnetic order, or give one to a crystal that really has none."], "caution": "Some of these results are doubtful; see the notes after them.", "values": {"curie_temperature_K": null}, "structure": {"cell": {"a": 4.392, "b": 6.336, "c": 8.26, "beta": 108.83}, "sites": [["Ag", "2a", 0, 0, 0], ["N", "4e", 0.3088, 0.1845, 0.3295], ["O", "4e", 0.0336, 0.2069, 0.2173], ["O", "4e", 0.3751, 0.198, 0.9608], ["O", "4e", 0.5053, 0.058, 0.3141]], "relaxed_in": "r²SCAN+rVV10", "starting_structure": "a guess, made by putting other elements into another crystal's structure, and relaxing or resizing it with learned potentials"}, "ground_state": {"method": "r²SCAN+rVV10", "program": "dft", "energy_above_hull_meV_per_atom": 0, "magnetic_order": "ferromagnetic", "kind_of_order_is_decided_in_this_method": false}, "notes_on_the_results": {"notes": ["The fit is too poor for any of the figures below to be given as a value. Such a misfit comes from couplings of more than two spins, from orbitals that are filled differently in different orders, or from longer couplings than could be fitted.", "They are fitted to E = −Σ J e·e over pairs of unit vectors, so a positive J favours parallel spins. There are 7 couplings, out to 8.3 Å, which take in those of longer bonds. Of the couplings, 5 are too small to tell from none, and taken as none. The fit has no separate term for 2 bonds within that reach, the shortest at 7.62 Å, so their couplings are either missing or taken in by others. The fit misses the energies by 0.25 meV per spin, where those energies span 1.4 meV per spin. The spins are Ag 1.0 μB, by the orders' net moments. Divalent silver is like divalent copper, for which KCuF₃ came out over four times too warm, and it has hardly been tested here.", "The chief couplings in meV, each with the first atom's number of such neighbours: Ag–Ag +0.30 (2 at 4.39 Å), +0.17 (4 at 5.21 Å).", "All of one atom's couplings add up to: Ag +1.29 meV.", "In the model this order is stable against every small turn, so no spiral, canting or other order lies lower.", "In a classical Monte Carlo (UppASD) it orders at 3.5 K, against 5.0 K in mean field. The Curie–Weiss temperature is +5.0 K for these classical spins.", "Magnons, by UppASD's linear spin-wave theory without anisotropy: their band is 5.2 meV wide, and the stiffness D of ħω = Dq² is 9.4 meV Å², the geometric mean of three principal values that run from 6.8 to 15. That is an exchange stiffness A of 0.04 pJ/m.", "The remaining notes are on the crystal's structure and ground state.", "The magnetic order is undecided, since the lowest states are too close to rank with confidence.", "The gap depends on the order: in r²SCAN+rVV10 and on the same k-points, another state, with opposed spins and no net moment, has a gap that is 0.26 eV wider."]}, "run_times": {"this_property": ["r²SCAN+rVV10 single point, 18 runs (spin-polarised): from 10 s (18 atoms, 90 k-points) to 26 s (36 atoms, 48 k-points) on 16 vCPUs (AMD EPYC), summing to 5.0 min.", "UppASD, classical Heisenberg Monte Carlo temperature scan with the model's ground state and spin waves (2 spins and 6 couplings per cell, supercells of some thousands of spins): 18 s on 16 vCPUs (AMD EPYC).", "Together these used 85 vCPU-minutes."]}}